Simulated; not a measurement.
{"formula": "MgP2", "space_group": "P4_32_12", "property": "point defect", "of": {"defect": "S on P's site", "site": ["P", "8b", 0.0191, 0.0225, 0.6272]}, "method": {"name": "HSE06 supercell at one k-point, with the atoms held where r²SCAN left them after a search in PBEsol, and corrected for its size", "program": "VASP 6.6.1, with our DFT code for the band gap and the permittivities, and pydefect 0.10.1 for the correction"}, "notes": ["Only the nearest neighbours are listed, so longer bonds may be left out.", "The remaining notes are on the crystal's structure and ground state.", "The gap in r²SCAN is typically 20 to 30% too narrow, by our tests."], "values": {"host_band_gap_eV": 2.15, "stable_charges": [1, -1], "further_charges_may_be_stable": true, "transition_levels": [{"charges": "+1/-1", "above_valence_band_eV": 1.49, "below_conduction_band_eV": 0.66}]}, "structure": {"cell": {"a": 5.31, "c": 19.639}, "sites": [["Mg", "8b", 0.1256, 0.3535, 0.1991], ["P", "8b", 0.0191, 0.0225, 0.6272], ["P", "8b", 0.196, 0.7199, 0.436]], "relaxed_in": "r²SCAN", "starting_structure": "a guess, made by putting other elements into another crystal's structure, and relaxing or resizing it with learned potentials"}, "ground_state": {"method": "r²SCAN", "program": "our DFT code", "energy_above_hull_meV_per_atom": 60, "magnetic_order": "none"}, "notes_on_the_results": {"notes": ["Charges from +1 to −1 were calculated, in a supercell of 96 atoms whose images lie 10.6 Å apart. There, at one mean-value k-point, away from Γ, VASP relaxed 13 defect structures with PBEsol, and then, with r²SCAN, the best at each charge that the defect held. A relaxation stops, often at its first step in the second functional, once it is predicted to gain under 4 meV more in the first or 8 meV in the second, and that gain is counted. One that runs out of steps may have up to 50 meV left. The size correction (after Kumagai and Oba) uses a static permittivity of 8.1 to 8.8 by axis. Of two sites it is on the one that is lowest at a charge of +1, by 0.06 eV in PBEsol. Its other charges were started only there, and on another site its levels may differ.", "VASP then ran HSE06 on three of the defect's structures and on the perfect cell, with the atoms held. Those are the states that were stable in r²SCAN or might become so, and the hybrid hasn't tested any other charge. The valence-band top is the perfect cell's highest level, moved by r²SCAN's step from its k-point to the true top, and the gap of 2.2 eV is HSE06's by our DFT code.", "As the Fermi level rises through the gap, the defect's charge goes from +1 to −1. (+1/−1) lies 1.49 eV above the valence-band top and 0.66 eV below the conduction-band bottom. It takes more than one electron at once, but there the charge 0 lies 0.00 eV higher, so near that a negative U isn't shown.", "Counting from the valence-band top, the study from r²SCAN's energies, in the same gap, has (+1/0) at 1.39 eV; (0/−1) at 1.47 eV.", "At a charge of +1, it has 2 P at 2.15 to 2.26 Å and 2 Mg at 2.65 Å, where P had 2 P at 2.17 to 2.22 Å and 2 Mg at 2.57 Å. At a charge of −1, it has 1 P at 2.15 Å and 2 Mg at 2.47 Å, where P had 2 P at 2.17 to 2.22 Å and 2 Mg at 2.57 Å (of which 1 P is now 3.62 Å away), and one P atom has moved 1.3 Å away from the defect's site."], "on_the_method": {"known_error": "Twenty donors' levels were 0.13 eV from measured ones on average, but the eight deeper than 0.1 eV were 0.3 off and the worst 1.2."}}, "run_times": {"this_property": ["Our DFT code, r²SCAN single point (24 atoms, 18 k-points): 14 s on 4 vCPUs (AMD EPYC).", "Our DFT code, HSE06 single point with band energies (24 atoms, 18 k-points, bands at 3 k-points): 2.5 min on 16 vCPUs (Intel Xeon).", "Our DFT code, r²SCAN single point with band energies (24 atoms, 36 k-points, bands at 4 k-points): 16 s on 4 vCPUs (AMD EPYC).", "Our DFT code, r²SCAN DFPT Γ-point phonons, permittivity and Born charges with their ground state (24 atoms, 32 k-points, further k-points of its own for the field's response): 2.0 min on 16 vCPUs (AMD EPYC).", "pydefect, finite-size charge corrections, 14 runs: 2 to 4 s each on 4 vCPUs (AMD EPYC), summing to 43 s.", "Its runs, timed or not, include those on the perfect crystal, and the semilocal search for the defect's structures."]}}